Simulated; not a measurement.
{"material": "Pbca HfO₂(011) on monolayer WSe₂", "what": "A dielectric film's permittivity, and the inverse capacitance of its ideal interface, calculated in r²SCAN+rVV10", "check_against_measurements": "The interface capacitance from this method failed its check against measurements, so it is only an ideal, abrupt interface's and shouldn't be taken for a real device's. On six measured capacitors it did worse than guessing, being about 60 m²/F too low for two of amorphous Al₂O₃, for which sapphire stood in, and from 7 too low to 9 too high for the others. The permittivities were far better than guessing, but also missed the bars that were set beforehand: the static one through a few crystals with soft modes, and the electronic one narrowly.", "cell": {"method": "Both lattices are from r²SCAN+rVV10 in VASP, and the channel is strained to fit the film. This is the pair's smallest fit, whose faces needn't be those that would grow. The learned potential PET-MAD, with D3's dispersion, relaxed 32 placings and chose the endings and how the two lie, on a thicker channel that was then cut to one layer. r²SCAN+rVV10 in our DFT code then relaxed the stack to 0.01 eV/Å, within any symmetry that it nearly had, and with the channel's furthest plane of atoms held where that potential left it. The DFT runs have no spin. It wasn't searched for unstable modes, and nothing tests whether the two would react.", "film": {"bulk_lattice_lengths_A": [5.037, 9.968, 5.214], "atoms": 240, "thickness_between_outer_atoms_A": 22.6, "plane_at_the_interface_before_relaxing": "4 O and 4 Hf"}, "channel": {"bulk_lattice_lengths_A": [3.299, 3.299, 13.083], "atoms": 36, "thickness_between_outer_atoms_A": 3.4, "plane_at_the_interface_before_relaxing": "12 Se", "strain_in_the_plane": "+1.8% and −1.6%"}, "shortest_distance_across": "2.81 Å, from the channel's Se to the film's O"}, "warnings": ["The film meets the channel with a bare cut of its crystal, whose atoms lack neighbours. A real, passivated face may lie further off, and each Å of vacuum adds 11.3 m²/F."], "definitions": "The permittivity is along the film's normal. For a film of thickness t, 1/C per area is t/(ε ε₀) plus this one interface's inverse capacitance, and a capacitor's other interface adds its own. t counts from where the film would begin if all its atoms had the density of its middle, and each Å by which that plane is moved into the film adds 11.29/ε m²/F. A negative value only means that the film acts thinner than t. The added oxide thickness is the same quantity in Å of SiO₂. The channel's quantum capacitance is left out, and is a further term in series, which can be far larger. Here t counts from 2.05 Å above the channel's highest atom. Our DFT code's own output counts t from the input's dielectric_boundary, midway between the two sides, so it prints another value.", "with_relaxed_ions": {"method": "r²SCAN+rVV10, with electrons drawn in by a charged sheet over the film. The ions relax in its field, at 0 K, with the film free along its normal and in shear but clamped in its plane. Constant forces cancel those that the first relaxation left.", "program": "our DFT code", "no_value": "It ran out of memory."}, "with_frozen_ions": {"method": "r²SCAN+rVV10, on 3×3 k-points with 0.026 eV of Fermi–Dirac smearing. A charged sheet over the film draws in 3×10¹² electrons per cm², and the values come from a straight line through the potential's change in the film. The ions are frozen.", "program": "Our DFT code (PAW, 500 eV)", "known_error": "The permittivity was 5% too high on average, against 36 measured crystals. This inverse capacitance wasn't compared with measurements. A k-mesh twice as fine moved it by up to 0.3 m²/F on ten electrodes. VASP repeated it within 0.5 on five of the six stacks that had a value in both codes.", "errors_from_the_lines_bend_and_any_leak_alone": {"permittivity": 0.001, "inverse_capacitance_m2_per_F": 0.009}, "electronic_permittivity": 4.8, "inverse_interface_capacitance_m2_per_F": 8.5, "added_oxide_thickness_A": 2.9}, "bulk_crystal": {"method": "The dielectric response of the film's bulk crystal in r²SCAN+rVV10, along the film's normal, at 0 K and in a fixed cell", "program": "our DFT code", "known_error": "Against measurements, the electronic value was 5% too high on average (41 crystals). The static one was a median of 5% off (43), but up to 60% too high where a mode is soft, and over three times too high in rutile.", "pressure_at_this_lattice_GPa": 1.1, "static_permittivity": 19.6, "electronic_permittivity": 4.79}, "structure": {"about": "As relaxed above. The first 240 atoms are the film's.", "cell_in_the_plane_A": [[10.074, 0.0], [0.0, 11.249]], "symbols": "Hf O Hf O O O O O O Hf O Hf Hf O Hf O O O O O O Hf O Hf Hf O Hf O O O O O O Hf O Hf Hf O Hf O O O O O O Hf O Hf Hf O Hf O O O O O O Hf O Hf Hf O Hf O O O O O O Hf O Hf Hf O Hf O O O O O O Hf O Hf Hf O Hf O O O O O O Hf O Hf Hf O Hf O O O O O O Hf O Hf Hf O Hf O O O O O O Hf O Hf Hf O Hf O O O O O O Hf O Hf Hf O Hf O O O O O O Hf O Hf Hf O Hf O O O O O O Hf O Hf Hf O Hf O O O O O O Hf O Hf Hf O Hf O O O O O O Hf O Hf Hf O Hf O O O O O O Hf O Hf Hf O Hf O O O O O O Hf O Hf Hf O Hf O O O O O O Hf O Hf Hf O Hf O O O O O O Hf O Hf Hf O Hf O O O O O O Hf O Hf Se W Se Se W Se Se W Se Se W Se Se W Se Se W Se Se W Se Se W Se Se W Se Se W Se Se W Se Se W Se", "positions_A": "4.28 1.82 33.55; 0.53 3.07 34.34; 1.38 7.37 33.65; 2.40 8.96 34.21; 2.56 5.71 33.56; 5.13 5.70 33.45; 2.68 0.45 33.24; 5.16 0.00 33.41; 4.65 8.07 32.98; 3.68 9.88 32.95; 3.06 3.10 32.64; 1.29 4.19 32.86; 3.85 6.25 31.98; 2.07 7.49 31.81; 1.34 0.40 31.66; 0.36 2.24 31.86; 0.01 10.06 31.20; 2.55 9.98 31.18; 0.06 4.71 31.11; 2.55 4.85 30.93; 3.10 1.18 30.67; 3.74 3.13 30.61; 4.48 7.40 30.33; 1.22 8.55 30.27; 3.82 10.79 29.57; 0.65 0.59 29.59; 1.23 4.97 29.27; 1.88 6.90 29.15; 2.47 3.26 28.95; 5.01 3.17 28.88; 2.51 9.30 28.74; 5.02 9.22 28.61; 4.38 5.56 28.41; 3.76 7.50 28.34; 3.18 0.68 28.01; 1.28 1.70 28.02; 3.75 3.92 27.26; 1.85 4.96 27.25; 1.29 9.37 26.93; 0.66 0.06 26.87; 0.02 7.65 26.64; 2.54 7.60 26.53; 0.01 2.45 26.43; 2.53 2.40 26.31; 3.18 9.99 26.09; 3.80 0.68 26.01; 4.37 5.08 25.72; 1.24 6.13 25.70; 3.81 8.33 24.95; 0.66 9.38 24.93; 1.23 2.54 24.62; 1.86 4.48 24.55; 2.51 0.82 24.32; 5.03 0.77 24.22; 2.51 6.86 24.11; 5.03 6.80 24.00; 4.38 3.15 23.78; 3.75 5.09 23.70; 3.18 9.50 23.40; 1.29 10.54 23.38; 3.75 1.50 22.63; 1.86 2.55 22.61; 1.29 6.95 22.31; 0.66 8.89 22.23; 0.01 5.24 22.01; 2.53 5.18 21.90; 0.01 0.03 21.79; 2.53 11.22 21.69; 3.18 7.57 21.46; 3.81 9.50 21.38; 4.38 2.67 21.08; 1.23 3.71 21.06; 3.80 5.92 20.31; 0.67 6.96 20.29; 1.24 0.12 20.00; 1.86 2.05 19.92; 2.51 9.65 19.70; 5.03 9.60 19.58; 2.50 4.45 19.48; 5.02 4.40 19.37; 4.38 0.74 19.14; 3.75 2.68 19.08; 3.19 7.09 18.77; 1.29 8.13 18.75; 3.76 10.34 17.99; 1.86 0.11 18.00; 1.28 4.54 17.66; 0.66 6.49 17.60; 0.02 2.82 17.39; 2.53 2.75 17.27; 0.03 8.87 17.13; 2.56 8.79 17.05; 3.16 5.15 16.86; 3.81 7.07 16.74; 4.39 0.21 16.42; 1.22 1.25 16.44; 3.82 3.50 15.73; 0.58 4.63 15.67; 1.29 8.92 15.38; 1.95 10.86 15.34; 2.50 7.21 15.07; 4.99 7.32 14.92; 2.49 2.06 14.84; 5.02 1.98 14.80; 4.69 9.80 14.16; 3.70 0.38 14.34; 3.00 4.57 14.19; 1.21 5.77 14.03; 3.74 7.84 13.20; 1.96 8.95 13.34; 1.34 2.16 13.09; 0.40 3.98 13.01; 9.95 0.78 12.60; 2.35 0.34 12.76; 10.00 6.36 12.56; 2.50 6.33 12.44; 2.65 3.07 11.86; 3.70 4.68 12.32; 4.51 8.92 11.71; 0.76 10.23 12.39; 9.32 1.82 33.55; 5.57 3.07 34.34; 6.42 7.37 33.65; 7.44 8.96 34.21; 7.59 5.71 33.56; 0.09 5.70 33.45; 7.72 0.45 33.24; 0.13 0.00 33.41; 9.69 8.07 32.98; 8.72 9.88 32.95; 8.10 3.10 32.64; 6.33 4.19 32.86; 8.88 6.25 31.98; 7.10 7.49 31.81; 6.38 0.40 31.66; 5.39 2.24 31.86; 5.05 10.06 31.20; 7.59 9.98 31.18; 5.09 4.71 31.11; 7.59 4.85 30.93; 8.13 1.18 30.67; 8.78 3.13 30.61; 9.51 7.40 30.33; 6.25 8.55 30.27; 8.86 10.79 29.57; 5.69 0.59 29.59; 6.26 4.97 29.27; 6.92 6.90 29.15; 7.51 3.26 28.95; 10.04 3.17 28.88; 7.55 9.30 28.74; 10.06 9.22 28.61; 9.42 5.56 28.41; 8.80 7.50 28.34; 8.22 0.68 28.01; 6.31 1.70 28.02; 8.78 3.92 27.26; 6.89 4.96 27.25; 6.33 9.37 26.93; 5.69 0.06 26.87; 5.05 7.65 26.64; 7.58 7.60 26.53; 5.05 2.45 26.43; 7.57 2.40 26.31; 8.21 9.99 26.09; 8.84 0.68 26.01; 9.41 5.08 25.72; 6.27 6.13 25.70; 8.84 8.33 24.95; 5.70 9.38 24.93; 6.27 2.54 24.62; 6.90 4.48 24.55; 7.54 0.82 24.32; 10.06 0.77 24.22; 7.54 6.86 24.11; 10.06 6.80 24.00; 9.42 3.15 23.78; 8.79 5.09 23.70; 8.22 9.50 23.40; 6.33 10.54 23.38; 8.79 1.50 22.63; 6.90 2.55 22.61; 6.32 6.95 22.31; 5.70 8.89 22.23; 5.05 5.24 22.01; 7.57 5.18 21.90; 5.05 0.03 21.79; 7.57 11.22 21.69; 8.22 7.57 21.46; 8.84 9.50 21.38; 9.42 2.67 21.08; 6.27 3.71 21.06; 8.84 5.92 20.31; 5.70 6.96 20.29; 6.27 0.12 20.00; 6.90 2.05 19.92; 7.55 9.65 19.70; 10.06 9.60 19.58; 7.54 4.45 19.48; 10.06 4.39 19.37; 9.42 0.74 19.14; 8.79 2.68 19.07; 8.22 7.08 18.77; 6.33 8.13 18.75; 8.80 10.34 17.99; 6.90 0.12 18.00; 6.32 4.54 17.66; 5.70 6.49 17.60; 5.06 2.82 17.40; 7.57 2.75 17.26; 5.07 8.87 17.14; 7.60 8.79 17.06; 8.20 5.15 16.86; 8.86 7.07 16.75; 9.43 0.20 16.42; 6.25 1.25 16.44; 8.86 3.50 15.73; 5.62 4.62 15.67; 6.33 8.92 15.40; 6.99 10.86 15.35; 7.53 7.20 15.08; 10.03 7.31 14.91; 7.52 2.06 14.83; 10.06 1.98 14.81; 9.73 9.80 14.16; 8.74 0.37 14.35; 8.04 4.58 14.18; 6.25 5.78 14.04; 8.78 7.84 13.21; 7.01 8.94 13.39; 6.39 2.14 13.07; 5.46 3.98 12.99; 4.91 0.76 12.59; 7.40 0.33 12.78; 4.96 6.35 12.58; 7.53 6.35 12.45; 7.75 3.01 11.88; 8.71 4.68 12.31; 9.46 8.99 11.71; 5.82 10.21 12.43; 2.43 7.52 6.03; 2.41 5.65 7.70; 2.43 7.54 9.36; 2.43 1.91 6.00; 2.44 0.02 7.64; 2.42 1.86 9.33; 0.76 4.70 6.02; 0.75 2.81 7.68; 0.73 4.70 9.36; 9.14 7.53 6.01; 9.15 5.63 7.66; 9.14 7.49 9.34; 0.73 10.33 6.03; 0.75 8.43 7.69; 0.78 10.35 9.33; 9.14 1.88 6.03; 9.13 0.01 7.71; 9.15 1.90 9.37; 7.46 4.70 6.02; 7.47 2.82 7.70; 7.49 4.72 9.34; 5.79 7.52 6.02; 5.80 5.65 7.69; 5.78 7.52 9.36; 7.47 10.33 6.04; 7.46 8.43 7.69; 7.43 10.32 9.37; 5.79 1.91 6.02; 5.78 0.02 7.68; 5.79 1.90 9.36; 4.10 4.71 6.04; 4.10 2.81 7.69; 4.11 4.71 9.34; 4.12 10.33 6.00; 4.11 8.45 7.68; 4.09 10.36 9.31"}, "run_times": ["structure search with the learned potential PET-MAD and D3 (312 atoms): 702 s on 16 vCPUs (AMD EPYC).", "r²SCAN+rVV10 relaxation of the stack in our DFT code (276 atoms): 1,527 s on 32 vCPUs (AMD EPYC).", "r²SCAN+rVV10 gating of the stack in our DFT code, with no result, 2 runs: 878 to 11,382 s each on 60 vCPUs (Intel Xeon).", "r²SCAN+rVV10 gating of the stack with frozen ions in our DFT code (276 atoms): 1,883 s on 60 vCPUs (Intel Xeon).", "r²SCAN+rVV10 dielectric response of the bulk crystal in our DFT code (24 atoms): 160 s on 16 vCPUs (AMD EPYC)."]}